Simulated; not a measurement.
{"formula": "Ca2LaPd", "space_group": "Cmcm", "property": "magnetic moments under pressure", "method": {"name": "r²SCAN, from cells of slightly less and more volume with the shape and atoms relaxed, at 0 K", "program": "dft", "known_error": "In our tests of r²SCAN on three strongly magnetic metals, the net moment's fall with pressure was within 12% of the measured one in two of them, but three times too small in YFe₂, and in 29 crystals whose d ln m/d ln V was 1 or more, another meta-GGA found no magnetic order in half, and typically differed by a factor of two in the rest."}, "caution": "The crystal's structure or ground state is in some doubt; see the notes after the results.", "values": {"log_moment_slope_with_log_volume": 0.51, "hydrostatic_bulk_modulus_GPa": 26.4}, "structure": {"cell": {"a": 3.982, "b": 12.957, "c": 10.105}, "sites": [["Ca", "8f", 0, 0.1439, 0.071], ["La", "4c", 0, 0.4177, 0.25], ["Pd", "4c", 0, 0.7598, 0.25]], "relaxed_in": "r²SCAN", "starting_structure": "a calculated one from the Alexandria database"}, "ground_state": {"method": "r²SCAN", "program": "dft", "energy_above_hull_meV_per_atom": 31, "magnetic_order": "ferromagnetic", "kind_of_order_is_decided_in_this_method": false}, "notes_on_the_results": {"notes": ["With 2% less and more volume (steps of 0.02 in ln V), and the shape and atoms relaxed, in the same magnetic order, the pressure changes by +0.55 and −0.51 GPa, which is a bulk modulus of 26.4 GPa. Each 1% of volume changes a by 0.17%, b by 0.39% and c by 0.44%.", "The integral of the spin density's size, which is 0.18 μB per atom, changes by −1.08% when squeezed and by +0.94% when stretched, so d ln m/d ln V is 0.51. The net moment changes by −0.012 and +0.011 μB per formula unit.", "The remaining notes are on the crystal's structure and ground state.", "The magnetic order is undecided, since a rougher run with opposed spins, which are slight within the atomic spheres, ended near or below parallel spins and wasn't followed up. DFT often gives a metal weak moments that the real one lacks, so this one's may not be real."]}, "run_times": {"this_property": ["r²SCAN relaxation in a fixed cell, 6 runs (8 atoms, 432 k-points, spin-polarised): from 52 s (1 step) to 3.3 min (3 steps) on 16 vCPUs (Intel Xeon), summing to 12 min."]}}